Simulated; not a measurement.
{"formula": "Y2CuPdO6", "space_group": "P2_1/c", "property": "refractive index and optical absorption", "method": {"name": "r²SCAN by independent particles, moved to HSE06's gap, without excitons, local fields, phonons or spin–orbit coupling", "program": "dft", "known_error": "We have no test on magnets, and in our tests on 54 other crystals with direct gaps over 1.2 eV, it missed the refractive index measured below the gap by 3% on average."}, "notes": ["The onsets share the error of HSE06's gap. In our tests on nine magnetic oxides of copper, HSE06's gap was always wider than the measured one, by 1.4 eV on average.", "Coordinates of k are in the reciprocal axes of the conventional cell.", "The remaining notes are on the crystal's structure and ground state.", "r²SCAN binds monovalent Cu in oxides too weakly against divalent Cu and the metal, by about 0.1 eV for each Cu atom in our test against measurement. So it makes Cu₂O unstable against CuO and Cu, though the real one is stable.", "r²SCAN can choose the wrong magnetic order, or give one to a crystal that really has none."], "caution": "Some of these results are doubtful; see the notes after them.", "values": {"refractive_index_at_long_wavelengths": 2.67, "electronic_permittivity": 7.13, "refractive_index_at_589_nm": 3.21, "refractive_index_at_589_nm_by_polarisation": {"perpendicular to the ab plane": 2.71, "along a": 3.29, "along b": 3.55}, "birefringence_at_long_wavelengths": 0.341, "birefringence_at_589_nm": 0.842, "abbe_number": null, "onset_of_direct_absorption_at_1_per_μm_eV": 2.23, "onset_above_band_gap_eV": 0.28, "onset_of_direct_absorption_at_10_per_μm_eV": 2.31, "direct_absorption_at_589_nm_per_μm": 0, "efficiency_of_an_ideal_solar_cell_0.5_μm_thick_by_direct_absorption_percent": 15.0}, "structure": {"cell": {"a": 5.313, "b": 5.798, "c": 9.044, "beta": 125.6}, "sites": [["Y", "4e", 0.2726, 0.0825, 0.7503], ["Cu", "2a", 0, 0, 0], ["Pd", "2d", 0.5, 0, 0.5], ["O", "4e", 0.1242, 0.0451, 0.2445], ["O", "4e", 0.2427, 0.684, 0.0562], ["O", "4e", 0.3775, 0.1957, 0.0549]], "relaxed_in": "r²SCAN", "starting_structure": "a calculated one from the Alexandria database"}, "ground_state": {"method": "r²SCAN", "program": "dft", "energy_above_hull_meV_per_atom": 45, "magnetic_order": "ferromagnetic"}, "notes_on_the_results": {"notes": ["Every transition is moved up by 1.84 eV, which makes the least direct gap 2.23 eV, as in HSE06. The band gap in HSE06 is 1.95 eV, and without phonons nothing is absorbed between the two.", "The transition across r²SCAN's least direct gap, at a point near k = (0.45, 0, −0.46), is weak: its Kane energy 2|p|²/m is 0.13 eV, as a mean over polarisations. That is summed over the 2 transitions within about 0.03 eV of the lowest. The first transition at that point whose mean Kane energy is 1 eV or more lies 1.14 eV higher. But absorption is strong just above that gap, so the transition across the least direct gap doesn't describe the edge.", "Some polarisation reaches 1 per μm at 2.23 eV, and at 2.31 eV all of them do, a spread of 0.09 eV. The first polarisation lies along b and the last perpendicular to the ab plane, 90° apart.", "Up to 9 eV, the mean ε₂, smoothed by 0.1 eV, has peaks of 7.0 at 2.5 eV and 11 at 3.9 eV.", "The mean index doesn't rise from 656 nm to 486, where it is 3.00 and 2.81, so it has no Abbe number.", "Sunlight (AM1.5G) offers 15.8 mA/cm² above the band gap of 1.95 eV, of which a film 500 nm thick on a mirror, with no reflection at its front, absorbs 10.0 by direct transitions. With only the radiative loss of a perfect absorber with that gap, a film's efficiency would be 15.0%. That is as uncertain as the absorption near the edge.", "The shift exceeds the gap that it corrects, so the strength of the absorption near the edge is uncertain. Where that absorption is strong, the index is uncertain too, even at long wavelengths. In a magnet one shift for all transitions is crude, and those within an ion's own shell, which colour many such crystals, are missing.", "The remaining notes are on the crystal's structure and ground state.", "Without a U, the gap in r²SCAN of a compound with moments on an open d shell can be several times too narrow."]}, "run_times": {"this_property": ["HSE06 single point with band energies (20 atoms, 36 k-points, bands at 9 k-points, spin-polarised): 56 s on 16 vCPUs (AMD EPYC).", "r²SCAN single point with independent-particle optics (20 atoms, 192 k-points, 179 bands, k·p interpolation between the k-points, spin-polarised): 83 s on 16 vCPUs (AMD EPYC).", "r²SCAN single point with independent-particle optics (20 atoms, 192 k-points, 1 k-point for the optics, 53 empty bands, spin-polarised): 51 s on 16 vCPUs (AMD EPYC).", "Together these used 51 vCPU-minutes."]}}